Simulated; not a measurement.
{"formula": "HfPd2Zn3", "space_group": "P6/mmm", "property": "optical response and colour of a metal", "method": {"name": "r²SCAN", "program": "dft", "known_error": "In our tests on 21 metals, its reflectance near 633 nm missed the measured one by 4 percentage points in the median, but by 19 to 28 in copper, TiN and AuAl₂, and in an earlier test by 38 in VN."}, "notes": ["The spectrum is that of independent particles, without local fields or spin–orbit coupling. The free electrons' damping isn't calculated, but taken as 0.1 eV. The transitions between bands are smeared by 0.1 eV, and their lifetimes, which would smooth peaks and dips, are left out.", "A reflectance is a flat surface's at normal incidence, and the colour is that of its mirror reflection in daylight. They and ε are means over polarisations. The film is free-standing and has that mean ε, and the sunlight is AM1.5G. The sphere is far smaller than the wavelength, and a value for a range is a mean over photon energy.", "The lowest plasmon is taken as the first energy at which ε₁ rises through zero with an ε₂ under 2, or under 5 if that zero is sharp. The strongest peak of energy loss can lie far higher. Over 8 eV ε₁ often grazes zero, so the plasmon can be many eV wide, and another zero could have counted. Its energy hasn't been tested against measurement."], "structure": {"cell": {"a": 5.013, "c": 4.325}, "sites": [["Hf", "1a", 0, 0, 0], ["Pd", "2c", "1/3", "2/3", 0], ["Zn", "3g", 0.5, 0, 0.5]], "relaxed_in": "r²SCAN", "starting_structure": "a calculated one from the Alexandria database"}, "values": {"unscreened_plasma_energy_of_free_electrons_eV": 5.23, "least_unscreened_plasma_energy_over_polarisations_eV": 4.57, "polarisation_of_plasmon_and_onset": "along c", "lowest_plasmon_eV": 12.27, "interband_onset_eV": null, "reflectance_percent": {"450 nm": 50, "550 nm": 50, "633 nm": 55, "650 nm": 56}, "permittivity_at_633_nm": {"ε1": -4.9, "ε2": 13}, "interband_ε2": {"0.5 eV": 76, "0.75 eV": 40, "1 eV": 25, "1.25 eV": 25, "1.5 eV": 23, "2 eV": 12, "3 eV": 11, "5 eV": 6.6}, "plasmonic_quality_−ε1/ε2_at_633_nm": 0.38, "colour_CIELAB": {"L*": 76, "a*": 4, "b*": 1, "C*": 4}, "sunlight_absorbed_by_an_opaque_piece_percent": 37, "daylight_through_a_10_nm_film_percent": 32, "width_of_hyperbolic_range_eV": 0.0, "absorption_of_a_small_sphere_in_water_um2_per_um3": {"400 to 700 nm": 20, "700 to 1350 nm": 5.2}, "mean_interband_ε2_from_800_to_2500_nm": 34}, "ground_state": {"method": "r²SCAN", "program": "dft", "energy_above_hull_meV_per_atom": 36, "magnetic_order": "none"}, "notes_on_the_results": {"notes": ["The free electrons' plasma energy is 5.23 eV (4.6 across c and 6.3 along c). The plasmon is given for light polarised along c, where the crystal conducts best. That polarisation's ε₁ first rises through zero at 1.95 eV, but with an ε₂ of 10 that is too damped to count as a plasmon. The lowest zero that is sharp, or has little loss, is the plasmon at 12.27 eV.", "Up to 8 eV, the mean ε₂ of the transitions between bands has a local peak of 13 at 3.7 eV. For light polarised along c, the ε₂ of the transitions between bands is already over 1 at 0.3 eV, the lowest energy that is looked at, so no onset is given. A clear window, in which it stays under 1 just above the plasmon, is looked for only where the plasmon lies under 5 eV.", "At 633 nm, by axis, ε is −7.4 + 14i across c and 0.22 + 11i along c. Depending on the polarisation, it reflects 61% across c and 43% along c, a contrast of 18 points.", "Between 0.5 and 5 eV, a small sphere of it in water absorbs with its most prominent peak at 3.20 eV, where its cross-section for each volume is 35 μm² per μm³ and ε is −3.5 + 7.7i for the polarisation that absorbs most. By 5 eV that cross-section has risen further, to 80. The sphere's plasmon needs ε₁ near −3.5 and a small ε₂.", "From 6.99 eV to 7.57 eV, ε₁ is negative for one polarisation and positive for another, and that is the widest of several such stretches. But to count as hyperbolic it has to be larger in size than ε₂ in both, and no such range is 0.05 eV wide. Within that stretch it comes nearest at 7.32 eV, where ε is 0.33 + 4.9i across c and −0.86 + 3.3i along c."]}, "run_times": {"this_property": ["r²SCAN single point with independent-particle optics (6 atoms, 810 k-points, 94 bands, k·p interpolation between the k-points): 85 s on 4 vCPUs (Intel Xeon)."]}}